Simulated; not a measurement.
{"series": "addition to dangling bonds, as the site changes (reaction: C₂H₂(g) → C₂H₂*; crystal: Si; face: (001)-2×1; cover of the other sites: none)", "what_changes": "the site", "about": "These values are gathered from the members' own records, and the series may have further members that aren't given here. A pair of members is compared in the methods that have both. The methods disagree on it if two put it in opposite orders, each by more than any stated margin, and it's otherwise too close to tell if one is within that margin. Signs are counted likewise. A percentage is null where the mean size is within the margin. Agreement between methods doesn't show that they're right.", "quantities": [{"quantity": "the reaction energy, in eV", "methods_and_checks": ["Plane-wave PAW DFT on slabs in the DFT code, with no zero-point terms. A learned potential proposed the structures, r²SCAN+rVV10 converged them, and any other method is a single point on those. This sort of step missed our check against measurements. Against the measured activation energy of acetylene's sticking on Si(001), with zero-point terms added and the lowest of our mechanisms, r²SCAN+rVV10 was 0.50 eV too low (311% of its size). On the same structures the error was 0.48 eV (302%) in HSE06-D3(BJ), 0.41 eV (255%) in rev-vdW-DF2, 0.01 eV (6%) in RPBE. An apparent activation energy of sticking is only a rough measure of the saddle's energy from the gas. RPBE has no dispersion term, so can put a state that dispersion binds, as it does a large adsorbed molecule, far too high. The methods' agreement is therefore also counted without it."], "members": [{"member": "at neighbouring atoms of two dimers in one row (bare Si and bare Si)", "note": "Its own record lists a doubt.", "r²SCAN+rVV10": -2.97, "HSE06-D3(BJ)": -2.92, "rev-vdW-DF2": -2.52, "RPBE": -2.08}, {"member": "at the two atoms of one dimer (bare Si and bare Si)", "note": "Its own record lists a doubt.", "r²SCAN+rVV10": -3.03, "HSE06-D3(BJ)": -3.06, "rev-vdW-DF2": -2.76, "RPBE": -2.34}], "agreement": {"margin": 0.03, "all methods but RPBE": {"on_each_member's_sign": {"agree": 2, "disagree": 0}, "on_each_pair's_order": {"agree": 1, "disagree": 0}}, "all methods": {"on_each_member's_sign": {"agree": 2, "disagree": 0}, "on_each_pair's_order": {"agree": 1, "disagree": 0}}, "HSE06-D3(BJ) against r²SCAN+rVV10": {"on_each_member's_sign": {"agree": 2, "disagree": 0}, "on_each_pair's_order": {"agree": 1, "disagree": 0}, "mean_difference": 0.01, "mean_absolute_difference_as_percent_of_the_mean_size": 1.3, "mean_absolute_difference_in_changes_between_members_as_percent_of_their_mean_size": 133.3}, "rev-vdW-DF2 against r²SCAN+rVV10": {"on_each_member's_sign": {"agree": 2, "disagree": 0}, "on_each_pair's_order": {"agree": 1, "disagree": 0}, "mean_difference": 0.36, "mean_absolute_difference_as_percent_of_the_mean_size": 12.0, "mean_absolute_difference_in_changes_between_members_as_percent_of_their_mean_size": 300.0}, "RPBE against r²SCAN+rVV10": {"on_each_member's_sign": {"agree": 2, "disagree": 0}, "on_each_pair's_order": {"agree": 1, "disagree": 0}, "mean_difference": 0.79, "mean_absolute_difference_as_percent_of_the_mean_size": 26.3, "mean_absolute_difference_in_changes_between_members_as_percent_of_their_mean_size": 333.3}}}]}